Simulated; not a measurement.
{"formula": "BaSi2O5", "space_group": "Pnma", "property": "pair of antisites", "of": {"defect": "Ba and Si on each other's sites", "charge": 0}, "method": {"name": "r²SCAN supercell, relaxed in a fixed cell", "program": "dft", "known_error": "It wasn't checked against measurement; in seven tests a larger cell changed it by up to 0.34 eV, and may change it by more where the two atoms aren't neighbours or leave their sites."}, "notes": ["Only the neutral defect was calculated, though in a crystal with a gap a charged one may cost less.", "The remaining notes are on the crystal's structure and ground state.", "The gap in r²SCAN is typically 20 to 30% too narrow, by our tests."], "values": {"energy_to_exchange_two_nearby_atoms_eV": null}, "structure": {"cell": {"a": 13.557, "b": 7.7, "c": 4.633}, "sites": [["Ba", "4c", 0.0437, 0.25, 0.2152], ["Si", "8d", 0.1834, 0.5481, 0.6378], ["O", "4c", 0.3384, 0.25, 0.0448], ["O", "8d", 0.0865, 0.0375, 0.7619], ["O", "8d", 0.219, 0.0541, 0.3459]], "relaxed_in": "r²SCAN", "starting_structure": "a measured one from the Crystallography Open Database"}, "ground_state": {"method": "r²SCAN", "program": "dft", "energy_above_hull_meV_per_atom": 0, "magnetic_order": "none"}, "notes_on_the_results": {"notes": ["Its energy isn't settled. It moves atoms over 5.0 Å away by up to 0.7 Å, so the whole supercell is changing its structure. In a supercell of 128 atoms that repeats every 12.0 Å, the calculation gave 6.42 eV for the exchange of Ba–Si (3.52 Å). A lone swap's energy in this crystal may be very different, so nothing here counts as a value. A learned potential (PET-OMat) gave DFT its first guess."]}, "run_times": {"this_property": ["The learned potential PET-OMat, relaxations of a supercell with an antisite pair (128 atoms, 4 defect positions): 5.3 min on 16 vCPUs (AMD EPYC).", "r²SCAN relaxation in a fixed cell, 3 runs (128 atoms, 4 k-points): from 4.4 min (9 steps) to 16 min (15 steps) on 16 vCPUs (AMD EPYC), summing to 28 min.", "r²SCAN single point, 5 runs (128 atoms): from 50 s (8 k-points) to 3.6 min (4 k-points, spin-polarised) on 16 vCPUs (AMD EPYC), summing to 10 min.", "r²SCAN single point, 2 runs (32 atoms): 6 s (16 k-points) and 10 s (32 k-points) on 4 vCPUs (AMD EPYC).", "Together these used 12 vCPU-hours.", "Its runs, timed or not, include those on the perfect crystal."]}}